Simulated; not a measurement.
{"formula": "Ba2Hf3S8", "space_group": "C2/m", "property": "lattice thermal conductivity", "of": {"temperature_K": 600}, "method": {"name": "the phonons' Boltzmann equation with three-phonon, four-phonon and isotope scattering, and wave-like tunnelling between branches, on forces from r²SCAN+rVV10", "program": "The DFT code, phono3py 4.13 and FourPhonon 1.3, with our own scripts for the force constants", "known_error": "In our test of r²SCAN near 300 K on 7 crystals with such strongly damped phonons, it was typically a factor of 1.4 from the measured value, and mostly too low."}, "notes": ["The crystal is taken as perfectly ordered, and any mixing of its elements on one kind of site, as in a solid solution, would usually lower the conductivity, and greatly if their masses differ widely.", "The conductivity is a mean over directions, for the perfect lattice as it is at 0 K, whether or not that survives to this temperature.", "The force constants were fitted to the forces in 108 randomly displaced supercells, with Born charges found by perturbation theory with r²SCAN.", "The strongest bonds set the cubic forces' share, which says little of a loosely held atom.", "The carriers' medians are weighted by the heat that each mode carries, and that of the free path needn't be the product of the other two. These medians follow whichever modes still carry the heat, so more scattering can raise them.", "Branches are counted from the lowest at each wavevector.", "The phonons' mesh has 630 wavevectors, and a listed mode's share of the heat is that of all its equivalent wavevectors together. The modes nearest Γ also stand for the longer waves that the mesh misses, so their shares, and those of the lowest frequencies, depend on the mesh.", "Tunnelling between branches is in the conductivity, and is left out of the shares of the heat and of the medians.", "An element's sites are numbered in the order in which the structure lists them.", "Wavevectors q are in the reciprocal axes of the conventional cell.", "The values leave out spin–orbit coupling.", "The remaining notes are on the crystal's structure and ground state.", "The gap in r²SCAN+rVV10 is typically 20 to 30% too narrow, by our tests."], "caution": "Some of these results are doubtful; see the notes after them.", "structure": {"cell": {"a": 14.876, "b": 7.57, "c": 6.53, "beta": 108.08}, "sites": [["Ba", "4i", 0.2631, 0, 0.8274], ["Hf", "2a", 0, 0, 0], ["Hf", "4h", 0, 0.2617, 0.5], ["S", "4i", 0.0983, 0, 0.3969], ["S", "4i", 0.3909, 0, 0.5355], ["S", "8j", 0.0987, 0.2317, 0.8921]], "relaxed_in": "r²SCAN+rVV10", "starting_structure": "a calculated one from the Alexandria database"}, "values": {"conductivity_W_per_m_K": 1.5, "conductivity_by_axis_W_per_m_K": {"a": 1.3, "b": 1.3, "c": 1.9}, "isotopically_pure_conductivity_W_per_m_K": 1.5, "conductivity_in_100_nm_grains_W_per_m_K": 1.1, "conductivity_by_axis_within_one_100_nm_grain_W_per_m_K": {"a": 0.97, "b": 1.1, "c": 1.3}, "frequency_below_which_heat_is_carried_in_100_nm_grains_cm-1": {"50%": 37, "90%": 113}, "percent_of_heat_by_the_lowest_three_branches_in_100_nm_grains": 69, "lattice_thermal_diffusivity_mm2_per_s": 0.99, "isochoric_heat_capacity_MJ_per_m3_K": 1.51, "heat_carriers": {"median_free_path_nm": 26, "median_speed_km_per_s": 2.1, "median_lifetime_ps": 11, "percent_of_heat_capacity_that_carries_half_the_heat": 0.58}, "frequency_below_which_heat_is_carried_cm-1": {"50%": 30, "90%": 95}, "percent_of_heat_by_frequency_cm-1": {"0 to 20": 25, "20 to 40": 41, "40 to 60": 13, "60 to 80": 6, "80 to 100": 5, "100 to 120": 2, "120 to 140": 1, "140 to 160": 1, "over 160": 4}, "percent_of_heat_by_branch": {"1": 26, "2": 27, "3": 24, "4": 3, "5": 1, "6": 1, "7 to 39": 17}, "modes_that_carry_the_most_heat": [{"branch": 3, "at": "q = (1/5, 0, −1/9)", "equivalent_wavevectors": 2, "frequency_cm-1": 27, "speed_km_per_s": 4.1, "lifetime_ps": 32, "percent_of_heat": 2.9}, {"branch": 3, "at": "q = (1/5, 0, 0)", "equivalent_wavevectors": 2, "frequency_cm-1": 19, "speed_km_per_s": 4.0, "lifetime_ps": 38, "percent_of_heat": 2.5}, {"branch": 3, "at": "q = (0, 1/7, 0)", "equivalent_wavevectors": 2, "frequency_cm-1": 25, "speed_km_per_s": 3.8, "lifetime_ps": 27, "percent_of_heat": 2.5}, {"branch": 1, "at": "q = (1/5, 0, 0)", "equivalent_wavevectors": 2, "frequency_cm-1": 5, "speed_km_per_s": 2.3, "lifetime_ps": 98, "percent_of_heat": 2.2}, {"branch": 1, "at": "q = (0, 0, 1/9)", "equivalent_wavevectors": 2, "frequency_cm-1": 13, "speed_km_per_s": 2.2, "lifetime_ps": 80, "percent_of_heat": 2.1}, {"branch": 1, "at": "q = (1/5, 1/7, 0)", "equivalent_wavevectors": 4, "frequency_cm-1": 15, "speed_km_per_s": 2.6, "lifetime_ps": 31, "percent_of_heat": 2.1}, {"branch": 3, "at": "q = (1/5, 1/7, 0)", "equivalent_wavevectors": 4, "frequency_cm-1": 29, "speed_km_per_s": 3.9, "lifetime_ps": 14, "percent_of_heat": 2.1}, {"branch": 3, "at": "q = (0, 0, 1/9)", "equivalent_wavevectors": 2, "frequency_cm-1": 25, "speed_km_per_s": 4.1, "lifetime_ps": 22, "percent_of_heat": 2.0}], "heat_capacity_weighted_anharmonic_linewidth_percent_of_frequency": 4.8, "cubic_forces_at_classical_thermal_displacements_percent_of_harmonic": 26, "four_phonon_percent_of_heat_carrying_phonons_scattering": 11, "tunnelling_percent_of_conductivity": 15}, "ground_state": {"method": "r²SCAN+rVV10", "program": "dft", "energy_above_hull_meV_per_atom": 54, "magnetic_order": "none"}, "notes_on_the_results": {"notes": ["The conductivity would be 10% higher without four-phonon scattering, and 1% lower in the relaxation-time approximation.", "Our own correction for the longest sound waves, which phono3py's mesh samples poorly, gives 13% of the conductivity.", "The grains' walls are taken to scatter every phonon. The conductivity in grains includes 0.22 W/(m K) of tunnelling, which was calculated again with the walls' scattering added to the modes' widths. The values by axis within one grain include tunnelling.", "Tunnelling isn't calculated again for the mean values without four-phonon scattering and with one isotope of each element, but is held at 0.22 W/(m K).", "By the fitted force constants, the lowest optical mode at Γ is 59 cm⁻¹, with 69% of its kinetic energy on Hf (69% on Hf2), 21% on Ba and 10% on S; and the lowest mode of the waves that double the cell, at q = (1/2, 1/2, 1/2), is 22 cm⁻¹, with 49% of its kinetic energy on Hf (26% on Hf1 and 23% on Hf2), 28% on S (15% on S3 and 13% on S2) and 23% on Ba. Under 40 cm⁻¹ the fit can be off by tens of cm⁻¹, and can hide a weak instability. A mode can be low because its atoms are heavy, so these shares needn't show which atom is held most loosely.", "At 600 K its phonons are strongly damped. Heat then also shifts their frequencies, which is left out, and can change the value by a third or more.", "A separate calculation of its harmonic spectrum, by frozen waves, found no imaginary mode at its own wavevectors."]}, "run_times": {"this_property": ["Drawing of randomly displaced supercells: 2 s on 4 vCPUs (AMD EPYC).", "r²SCAN+rVV10 single point, 112 runs: from 8 s (39 atoms, 6 k-points) to 32 s (65 atoms, 2×2×2 k-mesh) on 16 vCPUs, summing to 31 min.", "r²SCAN DFPT permittivity and Born charges with their ground state (13 atoms, 48 k-points, further k-points of its own for the field's response): 44 s on 16 vCPUs (AMD EPYC).", "phono3py and FourPhonon, phonon Boltzmann transport with three-phonon scattering and randomly sampled four-phonon processes, after a fit of force constants to given forces (13 atoms, 630 three-phonon q-points): 7.3 min on 16 vCPUs (Intel Xeon).", "Together these used 10 vCPU-hours."]}}